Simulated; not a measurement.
{"formula": "Zn2SnS4", "space_group": "I-42m", "property": "electric field gradients and quadrupole couplings", "method": {"name": "r²SCAN", "program": "dft", "known_error": "In our tests on 74 crystals, 83 quadrupole couplings of various elements lay typically 10% from the measured ones, and within 25% four times in five, though small ones can be far off."}, "notes": ["The gradients are for atoms at rest. Vzz is the tensor's principal value of largest size. A coupling is the size of eQVzz/h, for the isotope's tabulated quadrupole moment Q (Stone, IAEA, INDC(NDS)-0833, 2021).", "Spin–orbit coupling is left out, which can move the gradients at and beside Sn. In our tests it moved some heavy elements' by next to nothing, and Bi's in Bi₂Se₃ by over half.", "The remaining notes are on the crystal's structure and ground state.", "The gap in r²SCAN is typically 20 to 30% too narrow, by our tests."], "caution": "Some of these results are doubtful; see the notes after them.", "values": {"sites": {"Zn": {"Vzz_1e21_V_per_m2": 0.38, "asymmetry": 0.0, "Vzz_axis": "along c", "isotope": "67Zn", "quadrupole_coupling_size_MHz": 1.12, "highest_NQR_line_MHz": 0.337}, "Sn": {"Vzz_1e21_V_per_m2": -1.53, "asymmetry": 0.0}, "S": {"Vzz_1e21_V_per_m2": 11.6, "asymmetry": 0.82, "isotope": "33S", "quadrupole_coupling_size_MHz": 19.4, "highest_NQR_line_MHz": 10.7}}}, "structure": {"cell": {"a": 5.428, "c": 10.711}, "sites": [["Zn", "4d", 0, 0.5, 0.25], ["Sn", "2a", 0, 0, 0], ["S", "8i", 0.2385, 0.2385, 0.3752]], "relaxed_in": "r²SCAN", "starting_structure": "a calculated one, made by putting other elements into a structure from the Materials Project or the Crystallography Open Database and relaxing it with the learned potential PET-OMat"}, "ground_state": {"method": "r²SCAN", "program": "dft", "energy_above_hull_meV_per_atom": 42, "magnetic_order": "none"}, "notes_on_the_results": {"notes": ["Where the asymmetry is near 1, Vzz's sign and axis say little."]}, "run_times": {"this_property": ["r²SCAN single point with electric field gradients (7 atoms, 245 k-points): 8 s on 4 vCPUs (AMD EPYC)."]}}